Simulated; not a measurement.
{"formula": "LuVO4", "space_group": "I4_1/amd", "property": "the electronic and static permittivities, Born charges and optical vibrations at Γ", "method": {"name": "a repeat of the dielectric response, starting from the crystal as relaxed in r²SCAN", "program": "VASP 6.6.1", "run_in": "r²SCAN", "the_first_calculation_was_run_in": "r²SCAN", "as_run": ["VASP calculated the response to a field from finite fields, and the vibrations at Γ from displacements in r²SCAN, for the crystal as our DFT code relaxed it."], "by_quantity": ["birefringence: r²SCAN, of the electrons alone, at long wavelengths; in size", "refractive index: r²SCAN, of the electrons alone, at long wavelengths"], "the_first_calculation_in_general": "Perturbation theory gives the electronic permittivity and, except in most magnets, the Born charges. Where it can't take the ground state's functional, another stands in. Harmonic vibrations give the ions' part. Against measurements, r²SCAN's electronic permittivity was typically 5% off (HSE06's 2%), at worst 31% high or 66% low, and the top frequency 3%. Across 120 crystals, r²SCAN's static permittivity was typically 4% off below 20, and 21% above. Our DFT code gives the electrons' response and force constants. A repeat uses VASP. Our own scripts take slopes where runs give only forces or Berry phases, impose symmetry and sum rules, find the modes, and apply Gonze and Lee's formulas.", "caveats": ["VASP's response to a field is on a fixed k-mesh, and unlike our DFT code's has no test of its own error."]}, "notes": ["VASP calculated the response to a field from finite fields, and the vibrations at Γ from displacements in r²SCAN, for the crystal as our DFT code relaxed it.", "VASP's response to a field is on a fixed k-mesh, and unlike our DFT code's has no test of its own error. We set its finite fields up to 2.5 times as strong as those from which VASP warns of tunnelling."], "values": {"electronic_permittivity": 4.13, "static_permittivity": 11.1, "refractive_index": 2.033, "birefringence": 0.179, "lowest_optical_vibration_at_Γ_in_cm⁻¹": 95, "highest_vibration_at_Γ_without_the_longitudinal_shift_in_cm⁻¹": 925, "highest_vibration_at_Γ_with_the_longitudinal_shift_in_cm⁻¹": 975}, "structure": {"origin_choice": 2, "cell": {"a": 7.016, "c": 6.215}, "sites": [["Lu", "4a", 0, 0.75, 0.125], ["V", "4b", 0, 0.25, 0.375], ["O", "16h", 0, 0.0631, 0.1996]], "relaxed_in": "r²SCAN", "starting_structure": "a measured one from the Crystallography Open Database"}, "notes_on_the_results": {"notes": ["Electronic permittivity ε∞, with the ions held: 3.89 in the plane of a and b and 4.63 along c, with a mean of 4.13. Well below the gap and above the vibrations, the mean gives a refractive index of 2.033, and the birefringence is 0.179, with the higher index for a field along c.", "Born charges in e, as means over directions: Lu +4.32, V +3.86 (principal values +3.43, +3.43 and +4.74), O −2.05 (principal values −3.86, −1.47 and −0.81).", "Static permittivity, with the ions free and the cell held: 9.01 in the plane of a and b and 15.4 along c, with a mean of 11.1. Of the 7.00 that the ions add to the mean, 3.00 comes from the vibration at 195 cm⁻¹ (kinetic energy 50% O, 38% Lu and 13% V), 1.91 from that at 186 cm⁻¹ (37% O, 32% Lu and 31% V) and 0.97 from that at 804 cm⁻¹ (69% O and 31% V). The polar vibrations' mean frequency, weighted by what each adds and taken over inverse squares, is 220 cm⁻¹.", "Optical vibrations at Γ, without the longitudinal shift, run from 95 to 925 cm⁻¹, and number 33. The lowest one's kinetic energy is 100% O, and the highest one's 100% O. With the field that a long polar wave brings, the highest frequency in any direction is 975 cm⁻¹, and that vibration's kinetic energy is 67% O and 33% V."]}, "run_times": {"this_calculation": ["VASP, r²SCAN finite-field permittivity and Born charges with their ground state (12 atoms, 4×4×4 k-mesh): 48 min on 16 vCPUs (Intel Xeon).", "VASP, r²SCAN forces in one displaced cell for Γ phonons, 12 runs (12 atoms, 4×4×4 k-mesh): 1.7 to 3.1 min each on 16 vCPUs, summing to 27 min.", "Together these used 20 vCPU-hours."]}}